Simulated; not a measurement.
{"formula": "Li4TeS", "space_group": "P4/mmm", "property": "orbital make-up of the electronic states", "method": {"name": "r²SCAN, with Löwdin's projections of the states", "program": "our DFT code", "known_error": "In our tests on 61 crystals, our DFT code and VASP agreed within 0.05 eV on a centre and 1 point on a share nine times in ten, but another choice of orbitals often changes a share by 10 to 60% of itself, and typically moves a centre by 0.1 eV, or by 0.3 for an early metal's d and 0.7 for a metal's p."}, "notes": ["Our DFT code projects the states on free atoms' orbitals, made orthogonal by Löwdin's method, and our own script averages over energy, so counts and shares are approximate.", "A shell's centre is the mean energy of the middle 80% of its filled states, over all its element's atoms, and its marks are the means around their 10% and 90% points. Its count includes its share of the bonds, so a formally empty shell has one too.", "Energies are from the valence-band top, and states are counted down to −17 eV. A shell may have gaps between its marks, so its centre is a mean and needn't be a level. Weight in a distant band can pull a mark far out, and the centre too.", "The shares of the highest filled and the lowest empty state are means over any states that are degenerate with them. Those within 0.3 eV can differ, since a flatter band nearby can outweigh that state.", "These states are calculated without spin–orbit coupling, which would split Te 5p.", "The remaining notes are on the crystal's structure and ground state.", "The gap in r²SCAN is typically 20 to 30% too narrow, by our tests.", "With spin–orbit coupling a gap in r²SCAN is usually too narrow, so it needn't be nearer the real one than the gap without."], "caution": "Some of these results are doubtful; see the notes after them.", "structure": {"cell": {"a": 4.295, "c": 6.191}, "sites": [["Li", "4i", 0, 0.5, 0.2735], ["Te", "1a", 0, 0, 0], ["S", "1d", 0.5, 0.5, 0.5]], "relaxed_in": "r²SCAN", "starting_structure": "a calculated one from the Alexandria database"}, "values": {"filled_shells": {"Te 5s": {"electrons_per_atom": 1.7, "centre_eV": -9.83, "lower_mark_eV": -10.0, "upper_mark_eV": -9.4}, "Te 5p": {"electrons_per_atom": 5.4, "centre_eV": -1.31, "lower_mark_eV": -2.6, "upper_mark_eV": -0.3}, "S 3p": {"electrons_per_atom": 5.4, "centre_eV": -2.01, "lower_mark_eV": -2.8, "upper_mark_eV": -1.0}}, "shares_within_0.3_eV_of_the_valence_band_top_percent": {"Te 5p": 89, "S 3p": 7, "the rest": 3}, "shares_within_0.3_eV_of_the_conduction_band_bottom_percent": {"Te 5s": 2, "S 3p": 1, "Te 5p": 1, "the rest": 95}, "shares_of_the_highest_filled_state_percent": {"Te 5p": 82, "S 3p": 17, "the rest": 1}, "shares_of_the_lowest_empty_state_percent": {"Te 5s": 4, "the rest": 96}}, "ground_state": {"method": "r²SCAN", "program": "our DFT code", "energy_above_hull_meV_per_atom": 45, "magnetic_order": "none"}, "notes_on_the_results": {"notes": ["The rest of the states lies in shells that aren't named, such as most elements' outer s, or in no orbital, as between the atoms. At the conduction-band bottom it is so large that the named shells are a poor description. Most metals' empty p shells aren't projected on, so their neighbours' counts and shares take in part of that weight."]}, "run_times": {"this_property": ["Our DFT code, r²SCAN single point with density of states (6 atoms, 144 k-points, 1,521-point k-mesh for the density of states): 12 s on 4 vCPUs (Intel Xeon)."]}}